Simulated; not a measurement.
{"formula": "MgCd2ZnO4", "space_group": "Imma", "property": "point defect", "of": {"defect": "Al on Zn's site"}, "method": {"name": "HSE06 supercell at one k-point, with the atoms held where r²SCAN left them after a search in PBEsol, and corrected for its size", "program": "VASP 6.6.1, with our DFT code for the band gap and the permittivities, and pydefect 0.10.1 for the correction", "known_error": "Twenty donors' levels were 0.13 eV from measured ones on average, but the eight deeper than 0.1 eV were 0.3 off and the worst 1.2."}, "notes": ["Charges from +1 to −1 were calculated, in a supercell of 96 atoms whose images lie 11.0 Å apart. There, at one mean-value k-point, away from Γ, VASP relaxed ten defect structures with PBEsol, and then, with r²SCAN, the best at each charge that the defect held. A relaxation stops, often at its first step in the second functional, once it is predicted to gain under 4 meV more in the first or 8 meV in the second, and that gain is counted. One that runs out of steps may have up to 50 meV left. The size correction (after Kumagai and Oba) uses a static permittivity of 17.7 to 18.5 by axis.", "Only the nearest neighbours are listed, so longer bonds may be left out.", "A shallow level's depth isn't the hybrid's own, since the model takes its mass and permittivity from the study in r²SCAN.", "The remaining notes are on the crystal's structure and ground state.", "The gap of an oxide of Zn, Cd, In or tetravalent Sn in r²SCAN is often half the real one."], "caution": "Some of these results are doubtful; see the notes after them.", "structure": {"cell": {"a": 6.327, "b": 6.345, "c": 8.975}, "sites": [["Mg", "4c", 0.25, 0.25, 0.25], ["Cd", "4a", 0, 0, 0], ["Cd", "4d", 0.25, 0.25, 0.75], ["Zn", "4b", 0, 0, 0.5], ["O", "8h", 0, 0.0206, 0.2577], ["O", "8i", 0.2314, 0.25, 0.4894]], "relaxed_in": "r²SCAN", "starting_structure": "a calculated one from the Alexandria database"}, "values": {"host_band_gap_eV": 1.92, "stable_charges": [1, 0], "further_charges_may_be_stable": true, "transition_levels": [{"charges": "+1/0", "above_valence_band_eV": 1.92, "below_conduction_band_eV": 0.0, "kind": "shallow donor"}]}, "ground_state": {"method": "r²SCAN", "program": "our DFT code", "energy_above_hull_meV_per_atom": 77, "magnetic_order": "none"}, "notes_on_the_results": {"notes": ["VASP then ran HSE06 on two of the defect's structures and on the perfect cell, with the atoms held. Those are the states that were stable in r²SCAN or might become so, and the hybrid hasn't tested any other charge. The valence-band top is the perfect cell's highest level, moved by r²SCAN's step from its k-point to the true top, and the gap of 1.9 eV is HSE06's by our DFT code.", "As the Fermi level rises through the gap, the defect's charge goes from +1 to 0. (+1/0) is shallow: no deeper state of its electron was found, and a hydrogen-like model with a calculated band mass of 0.21 free-electron masses binds it by under 0.01 eV. No negative state was found to be stable in the gap.", "Counting from the valence-band top, the study from r²SCAN's energies, in the same gap, has (+1/0) shallow, under 0.01 eV from the conduction-band bottom by a hydrogen-like model.", "At a charge of +1, it has 6 O at 1.99 Å, where Zn had 6 O at 2.17 Å.", "In HSE06 some of the charge is in a band at a charge of 0, so that state is left out.", "At a charge of −1 the extra electrons spread widely from each of the search's usual starting structures that settled in PBEsol, whose conduction band lies too low. So four distorted starting structures were relaxed again at a k-point where that band lies 0.98 eV higher. None gave a settled structure with those electrons localised in the gap. A DX centre isn't ruled out.", "These further numbers aren't settled. A state at a charge of 0 isn't counted, since some of the charge is in a band. If it is counted, then by HSE06's own states, at +1 and 0, (+1/0) lies 0.83 eV inside the conduction band. The energy of so spread an electron depends on the cell. At its one k-point, the perfect crystal's lowest empty level lies 1.08 eV above the conduction-band bottom, and the electron gains up to 0.12 eV by exchange with itself."]}, "run_times": {"this_property": ["Our DFT code, r²SCAN single point (16 atoms, 4×4×4 k-mesh): 14 s on 4 vCPUs (Intel Xeon Platinum 8488C).", "Our DFT code, HSE06 single point with band energies, 2 runs (16 atoms, 75 k-points): 45 s (bands at 3 k-points) and 59 s (bands at 1 k-point) on 16 vCPUs (AMD EPYC).", "Our DFT code, r²SCAN single point with band energies (16 atoms, 5×5×5 k-mesh, bands at 4 k-points): 6 s on 16 vCPUs (AMD EPYC).", "Our DFT code, r²SCAN DFPT Γ-point phonons, permittivity and Born charges with their ground state (16 atoms, 5×5×5 k-mesh, 7×7×7 k-mesh for the density and further k-points of its own for the field's response): 96 s on 16 vCPUs (AMD EPYC).", "pydefect, finite-size charge corrections, 10 runs: 2 s each on 4 vCPUs, summing to 20 s.", "Its runs, timed or not, include those on the perfect crystal, and the semilocal search for the defect's structures."]}}